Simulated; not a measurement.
{"formula": "HfTiCu3", "space_group": "P4/nmm", "property": "electric field gradients and quadrupole couplings", "method": {"name": "r²SCAN", "program": "dft", "known_error": "In our tests on 74 crystals, none a known magnet or with a U, 83 quadrupole couplings lay typically 10% from the measured ones, but small ones can be far off, and in four salts with nearly degenerate d orbitals Fe's Mössbauer splittings were mostly 1.6 to 3 times too large."}, "notes": ["The gradients are for atoms at rest. Vzz is the tensor's principal value of largest size. A coupling is the size of eQVzz/h, for the isotope's tabulated quadrupole moment Q (Stone, IAEA, INDC(NDS)-0833, 2021). A site's number counts its element's sites in the structure's order.", "Spin–orbit coupling is left out, which can move the gradients at and beside Hf. In our tests it moved some heavy elements' by next to nothing, and Bi's in Bi₂Se₃ by over half.", "The gradients are those of the magnetic state, whose order, uneven filling of the orbitals or slight distortion can give a site a gradient or an asymmetry that the structure's symmetry forbids. Where it makes a site's atoms differ, the largest is given. An NQR line leaves out the hyperfine field of that order, which would split it."], "caution": "Some of these results are doubtful; see the notes after them.", "structure": {"origin_choice": 2, "cell": {"a": 3.197, "c": 14.257}, "sites": [["Hf", "2c", 0.25, 0.25, 0.1506], ["Ti", "2c", 0.25, 0.25, 0.5583], ["Cu", "2c", 0.25, 0.25, 0.3437], ["Cu", "2c", 0.25, 0.25, 0.743], ["Cu", "2c", 0.25, 0.25, 0.9584]], "relaxed_in": "r²SCAN", "starting_structure": "a calculated one, made by putting other elements into a structure from the Materials Project or the Crystallography Open Database and relaxing it with the learned potential PET-OMat"}, "values": {"sites": {"Hf": {"Vzz_1e21_V_per_m2": 8.94, "asymmetry": 0.0, "isotope": "177Hf", "quadrupole_coupling_size_MHz": 729, "highest_NQR_line_MHz": 156}, "Ti": {"Vzz_1e21_V_per_m2": 2.16, "asymmetry": 0.0, "isotope": "49Ti", "quadrupole_coupling_size_MHz": 12.9, "highest_NQR_line_MHz": 2.77}, "Cu1": {"Vzz_1e21_V_per_m2": -0.96, "asymmetry": 0.0, "Vzz_axis": "along c (towards a neighbouring Hf)", "isotope": "63Cu", "quadrupole_coupling_size_MHz": 5.1, "highest_NQR_line_MHz": 2.55}, "Cu2": {"Vzz_1e21_V_per_m2": 2.69, "asymmetry": 0.0, "Vzz_axis": "along c (towards a neighbouring Ti)", "isotope": "63Cu", "quadrupole_coupling_size_MHz": 14.3, "highest_NQR_line_MHz": 7.16}, "Cu3": {"Vzz_1e21_V_per_m2": 2.17, "asymmetry": 0.0, "Vzz_axis": "along c (towards a neighbouring Hf)", "isotope": "63Cu", "quadrupole_coupling_size_MHz": 11.5, "highest_NQR_line_MHz": 5.77}}}, "ground_state": {"method": "r²SCAN", "program": "dft", "energy_above_hull_meV_per_atom": 34, "magnetic_order": "antiferromagnetic", "kind_of_order_is_decided_in_this_method": false}, "notes_on_the_results": {"notes": ["By Löwdin's projections, Cu1's d orbitals hold 9.68 electrons, and dxy + dx²−y² − (dxz + dyz)/2 − dz² is +0.04, with z along the axis of Vzz; Cu2's d orbitals hold 9.67 electrons, and dxy + dx²−y² − (dxz + dyz)/2 − dz² is +0.03, with z along the axis of Vzz; Cu3's d orbitals hold 9.67 electrons, and dxy + dx²−y² − (dxz + dyz)/2 − dz² is +0.04, with z along the axis of Vzz. These counts move charge from anions to cations, so they compare only between sites with like neighbours, and to about 0.03 electron. A positive imbalance makes Vzz more positive, but uneven p orbitals, which aren't counted, often outweigh it.", "At Hf and Ti, a coarser mesh of k-points may change the gradient by up to a quarter, or by 0.04 × 10²¹ V/m² where it is small.", "The remaining notes are on the crystal's structure and ground state.", "The magnetic order is undecided, since the lowest states are too close to rank with confidence. Only some starts reach its moments, and DFT often gives such a metal moments that the real one lacks, so this one's may not be real."]}, "run_times": {"this_property": ["r²SCAN single point with electric field gradients, 2 runs (10 atoms, spin-polarised): 2.1 min (1,200 k-points) and 3.7 min (2,592 k-points) on 16 vCPUs (AMD EPYC).", "r²SCAN single point (10 atoms, 676 k-points, spin-polarised): 89 s on 16 vCPUs (AMD EPYC).", "Together these used 1.9 vCPU-hours."]}}